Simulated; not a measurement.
{"formula": "NaLiAs2S4", "space_group": "P1", "property": "spin–orbit splittings at the band edges", "method": {"name": "r²SCAN with spin–orbit coupling", "program": "dft", "known_error": "In our tests on 11 semiconductors with no atom heavier than tellurium, r²SCAN's split-off energies were typically 5% under the measured ones (in Carrier and Wei, arXiv:cond-mat/0403409), while its gaps are usually too narrow, and its spin splittings have had only one test against measurement (Sakano et al., arXiv:1205.3005)."}, "notes": ["The bands, and so the gap, were made self-consistent with spin–orbit coupling, with no atom moved.", "Coordinates of k are in the reciprocal axes of the conventional cell.", "The remaining notes are on the crystal's structure and ground state.", "The gap in r²SCAN is typically 20 to 30% too narrow, by our tests."], "values": {"r²SCAN_gap_without_the_coupling_eV": 1.6, "r²SCAN_gap_with_the_coupling_eV": 1.58, "valence_top_at": "near k = (0.35, 0.54, 0.44)", "conduction_bottom_at": "near k = (0, 0.51, 0.14)", "valence_spin_splitting_meV": 19, "conduction_spin_splitting_meV": 8}, "structure": {"cell": {"a": 5.515, "b": 5.639, "c": 6.629, "alpha": 67.3, "beta": 68.73, "gamma": 89.73}, "sites": [["Na", "1a", 0, 0, 0], ["Li", "1a", 0.4954, 0.4662, 0.0154], ["As", "1a", 0.3216, 0.7432, 0.4414], ["As", "1a", 0.8242, 0.3166, 0.4348], ["S", "1a", 0.2186, 0.3178, 0.4931], ["S", "1a", 0.4757, 0.9533, 0.0558], ["S", "1a", 0.6965, 0.6673, 0.5321], ["S", "1a", 0.9656, 0.4796, 0.0487]], "relaxed_in": "r²SCAN", "starting_structure": "a calculated one from the Materials Project"}, "ground_state": {"method": "r²SCAN", "program": "dft", "energy_above_hull_meV_per_atom": 6, "magnetic_order": "none"}, "notes_on_the_results": {"notes": ["Without the coupling, neither edge is a threefold level that lies clear of the other bands, so no split-off energy is given.", "Spins at the valence edge: the band's two branches lie 19 meV apart. The edge lies 0.174 Å⁻¹ from the zone-boundary point k = (0.5, 0.5, 0.5), where time reversal makes them meet, and 36 meV higher than the band there. That is more than the splitting, so the edge has been moved by something else, and no linear coefficient describes it. Close to that point the band's branches part by 2αk, with α of 0.06 eV Å roughly along [1 −3 1], under 0.05 roughly along [3 1 −1], and next to nothing at right angles to both, which doesn't count as the edge's.", "Spins at the conduction edge: the band's two branches lie 7.9 meV apart. The edge lies 0.149 Å⁻¹ from the zone-boundary point k = (0, 0.5, 0), where time reversal makes them meet, and 5.2 meV lower than the band there. Near that point they part by 2αk, with α of 0.07 eV Å roughly along [1 3 −1], under 0.05 roughly along [0 1 −3], and next to nothing at right angles to both. But the edge lies in a direction in which they part far less, so it has been moved by something else, and no linear coefficient describes it."]}, "run_times": {"this_property": ["r²SCAN+SOC single point with band energies (8 atoms, 4×4×4 k-mesh, with a search for the band edges over many further k-points): 20 s on 16 vCPUs (AMD EPYC)."]}}